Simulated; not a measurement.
{"fragment": "Al(N(CH3)2)2I", "formula": "AlC4H12N2I", "face": "θ-CuAl₂(001)", "about": "Part of a network of reactions for the thermal atomic layer deposition of CuAl2 on itself. The slab was cut from the crystal at rev-vdW-DF2's lattice (a = 6.044, c = 4.870 Å), and is 7.1 Å thick, with its lowest 55% of atoms held and Al outermost. In rev-vdW-DF2 it had the lowest surface energy of 29 endings of 9 low-index faces that aren't polar, each in its smallest cell, at chemical potentials midway between those of the film's equilibria with its two neighbouring solids. In rev-vdW-DF2's tests of this slab with Cl, CO and an adatom, a finer k-mesh than the energies' moved an energy of adsorption by up to 0.07 eV (5.8%), a wider cell (where the site was the same) by 0.02 eV (1.8%), and more held layers by 0.10 eV (8.0%), where the percentages are of those energies' mean size. The film is taken to be this form of the crystal, though it may grow in another, or be amorphous.", "method": "Plane-wave PAW DFT. rev-vdW-DF2 made the structures and vibrations, from starts that learned potentials proposed, and r²SCAN+rVV10, optB88-vdW and RPBE are single points on those structures. optB88-vdW is close kin to rev-vdW-DF2, so their agreement shows little, and RPBE has no dispersion, so it binds large fragments too weakly. A star marks what is adsorbed. Each fragment is alone in its cell on a clean face, where a film that grows is crowded and rough. Energies are electronic, with no zero-point energy unless they say so. The slab is Al64Cu24, with its lowest 48 atoms held, in a cell of 1.46 nm² by 25 Å, with a dipole correction. Its k-mesh is 3×3 for structures and 3×3 for energies, which are extrapolated from a Gaussian smearing of 0.2 eV. Each energy had a search for lower electronic states. rev-vdW-DF2's also tested for a magnet, and the other methods have spin only where it found one. Free molecules and solids were relaxed in rev-vdW-DF2 too, in cells and meshes of their own, and each method has one cutoff for them and the slab. Atoms count as bonded within 1.22 times the sum of their covalent radii plus 0.1 Å, and hollows of different stacking aren't told apart. Wavenumbers are with the slab held still, so by the reduced mass the stretch of a bond to one of its atoms is too low, by up to about half where that atom is much the lighter.", "search": "The learned potential PET-MAD relaxed 112 starts, which were made by docking it at random sites. It then tried 96 changes to the lowest. Another learned potential relaxed 144 more starts. DFT relaxed 5 of the proposed structures.", "known_errors": ["Against 9 binding energies of H, O and small molecules on Ru, Rh and Ir, derived from measurements, the mean absolute error was 0.33 eV (29% of the mean size) in rev-vdW-DF2, 0.49 (43%) in r²SCAN+rVV10, 0.33 (29%) in optB88-vdW and 0.29 (25%) in RPBE. In rev-vdW-DF2, all of them were too strong. RPBE's error is mostly that of NH₃ and two alkanes, which it binds too weakly or not at all. In rev-vdW-DF2, 7 differences between them of over 0.2 eV (0.61 on average) were 25% off, and 100% had the right sign. So rev-vdW-DF2 missed our pass mark (0.2 eV and 25%, with differences under 50% off and 85% right in sign). Trends between faces are barely tested. No measured case had a halogen, a precursor or a large ligand, or was on Mo or a compound.", "In all 26 whole reactions that were checked against tabulated enthalpies (of metal halides, carbonyls and RuO₄), all four methods put the way from the gaseous precursor to the film too far uphill, by a mean 1.6 to 1.9 eV a molecule (47% to 57% of the mean size). Their spread doesn't show this error, and how it's shared among the steps is unknown.", "A random 75 early fragments were searched again, about three times as hard and from another seed. In rev-vdW-DF2 that found a state over 0.1 eV lower (3% of a mean formation energy) in 6 of them, by at most 0.8 eV. The larger ones among them had had about 50 to 65 starts on PET-MAD, where later ones have 112."], "first_starts_that_became_something_else_on_PET-MAD": {"Al(N(CH3)2)2* + I*": 4, "Al(N(CH3)2)I* + N(CH3)2*": 1}, "adsorption_energy_eV": {"reaction": "Al(N(CH3)2)2I(g) → Al(N(CH3)2)2I*", "rev-vdW-DF2": -2.85, "r²SCAN+rVV10": -3.1, "optB88-vdW": -2.95, "RPBE": -1.33, "range": "1.77 eV, 69% of their mean size (0.25 eV without RPBE)", "signs": "agree"}, "formation_energy_eV": {"reaction": "Al(solid) + 4 CH4(g) + 2 NH3(g) + HI(g) → Al(N(CH3)2)2I* + 5.5 H2(g)", "rev-vdW-DF2": -0.55, "r²SCAN+rVV10": -0.35, "optB88-vdW": -0.95, "RPBE": 1.97, "range": "2.92 eV, 306% of their mean size (0.60 eV without RPBE)", "signs": "differ, but only by RPBE's"}, "desorption": {"about": "Whole, by detailed balance with an ideal gas, assuming that every collision sticks with no barrier, on 15 sites a nm². It may react sooner. The adsorbate's atoms vibrate harmonically on a rigid slab, with imaginary modes and those under 50 cm⁻¹ raised to that, which understates the entropy of what is loosely bound.", "°C": [200, 300, 400], "rev-vdW-DF2_zero_point_change_on_adsorbing_eV": 0.06, "free_energy_of_adsorption_at_10_Pa_eV": {"rev-vdW-DF2": [-1.21, -0.88, -0.55], "r²SCAN+rVV10": [-1.45, -1.12, -0.8], "optB88-vdW": [-1.3, -0.97, -0.65], "RPBE": [0.32, 0.65, 0.97]}, "log10_rate_constant_per_s": {"rev-vdW-DF2": [-9.1, -4.0, -0.5], "r²SCAN+rVV10": [-11.8, -6.2, -2.3], "optB88-vdW": [-10.2, -4.9, -1.2], "RPBE": [7.1, 9.4, 10.9], "range": [18.9, 15.6, 13.2], "range_without_RPBE": [2.7, 2.2, 1.8]}}, "in_rev-vdW-DF2": {"bonded": "Al to 3 Al; N to 1 Al (×2)", "bonds_to_the_slab_Å": {"Al1–Al(s)": [2.62, 2.88, 3.09], "N6–Al(s)": [2.02], "N15–Al(s)": [2.04]}, "own_bonds_Å": {"Al1–N6": 1.97, "C2–N6": 1.49, "N6–C7": 1.48, "Al1–N15": 1.95, "C11–N15": 1.49, "N15–C16": 1.49, "Al1–I20": 2.56}, "bader_charge_e": "not given, as its basins were doubtful", "work_function_eV": {"clean": 4.06, "with_it": 3.9}, "largest_move_of_a_slab_atom_Å": 0.63, "wavenumbers_cm-1": "22 34 70 72 111 126 167 178 202 210 219 227 247 248 289 303 317 345 357 386 444 466 515 537 875 879 1004 1008 1069 1074 1080 1087 1131 1134 1196 1199 1377 1383 1404 1408 1411 1416 1423 1426 1431 1441 1450 1459 2875 2890 2908 2911 2959 2961 2964 2968 2986 2999 3013 3030", "poses_and_their_eV_above_it_on_the_structures_mesh": [["Al to 3 Al; N to 1 Al (×2)", 0.0], ["Al to 3 Al; N to 1 Al (×2)", 0.15], ["Al to 2 Al; N to 1 Al (×2)", 0.22], ["Al to 3 Al and 1 Cu; N to 1 Al (×2)", 0.48]], "structure_Å": "Al1 0.00 0.00 2.31; C2 0.14 2.78 2.81; H3 0.25 2.70 3.91; H4 1.14 2.61 2.37; H5 -0.19 3.80 2.54; N6 -0.84 1.78 2.32; C7 -2.10 1.99 3.08; H8 -1.98 1.68 4.13; H9 -2.36 3.06 3.06; H10 -2.93 1.44 2.62; C11 -2.59 -1.28 3.07; H12 -3.23 -0.50 2.64; H13 -2.37 -1.02 4.12; H14 -3.15 -2.22 3.06; N15 -1.33 -1.43 2.29; C16 -0.68 -2.67 2.77; H17 -0.54 -2.64 3.86; H18 0.31 -2.80 2.30; H19 -1.30 -3.55 2.52; I20 1.39 -0.21 4.46; Al(s) 1.14 -0.35 -0.02; Al(s) -1.74 -1.58 0.30; Al(s) -1.00 1.81 0.31"}, "run_times": ["a search for a fragment's poses with the learned potential PET-MAD (108 atoms): 670 s on 16 vCPUs (AMD EPYC).", "relaxations with a learned potential, and not DFT (108 atoms): 29 s on one shared H100.", "rev-vdW-DF2 relaxation of a slab, 6 runs (88 to 108 atoms): 45 to 1,062 s each on 16 vCPUs (AMD EPYC, Intel Xeon).", "rev-vdW-DF2 single point on a slab, with a search for lower electronic states, 3 runs (88 to 108 atoms): 29 to 243 s each on 16 vCPUs (AMD EPYC).", "r²SCAN+rVV10 single point on a slab, with a search for lower electronic states, 2 runs (88 to 108 atoms): 112 to 150 s each on 16 vCPUs (AMD EPYC).", "optB88-vdW single point on a slab, with a search for lower electronic states, 2 runs (88 to 108 atoms): 32 to 99 s each on 16 vCPUs (AMD EPYC, Intel Xeon).", "RPBE single point on a slab, with a search for lower electronic states, 2 runs (88 to 108 atoms): 34 to 51 s each on 16 vCPUs (AMD EPYC).", "rev-vdW-DF2 force constants of an adsorbate by finite differences in the DFT code, 4 runs (108 atoms): 946 to 3,126 s each on 16 vCPUs (AMD EPYC, Intel Xeon)."]}